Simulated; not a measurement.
{"formula": "Rb2BaAs2O6", "space_group": "C2/m", "property": "refractive index and optical absorption", "method": {"name": "r²SCAN by independent particles, moved to HSE06's gap, without excitons, local fields, phonons or spin–orbit coupling", "program": "dft", "known_error": "In our tests on 54 crystals with direct gaps over 1.2 eV, it missed the refractive index measured below the gap by 3% on average, while Abbe numbers were about a quarter too high, and absorption near the edge was often only half the measured."}, "notes": ["Coordinates of k are in the reciprocal axes of the conventional cell.", "The remaining notes are on the crystal's structure and ground state.", "The gap in r²SCAN is typically 20 to 30% too narrow, by our tests."], "values": {"refractive_index_at_long_wavelengths": 1.71, "electronic_permittivity": 2.94, "refractive_index_at_589_nm": 1.74, "refractive_index_at_589_nm_by_polarisation": {"along b": 1.72, "at 13° from a": 1.73, "at 20° from c": 1.78}, "birefringence_at_long_wavelengths": 0.039, "birefringence_at_589_nm": 0.054, "abbe_number": 36, "onset_of_direct_absorption_at_1_per_μm_eV": 5.24, "onset_above_band_gap_eV": 0.0, "onset_of_direct_absorption_at_10_per_μm_eV": 5.37, "direct_absorption_at_589_nm_per_μm": 0, "efficiency_of_an_ideal_solar_cell_0.5_μm_thick_by_direct_absorption_percent": 0.0}, "structure": {"cell": {"a": 10.965, "b": 6.332, "c": 7.517, "beta": 123.44}, "sites": [["Rb", "4i", 0.2086, 0, 0.6921], ["Ba", "2a", 0, 0, 0], ["As", "4i", 0.4666, 0, 0.3163], ["O", "4i", 0.2831, 0, 0.1528], ["O", "8j", 0.0415, 0.2791, 0.2893]], "relaxed_in": "r²SCAN", "starting_structure": "a calculated one from the Alexandria database"}, "ground_state": {"method": "r²SCAN", "program": "dft", "energy_above_hull_meV_per_atom": 77, "magnetic_order": "none"}, "notes_on_the_results": {"notes": ["Every transition is moved up by 0.95 eV, which makes the least direct gap 5.24 eV, as in HSE06. That is also its band gap.", "The transition across r²SCAN's least direct gap, at the zone-boundary point k = (1, 0, −0.5), is allowed: its Kane energy 2|p|²/m is 2.62 eV, as a mean over polarisations.", "Some polarisation reaches 1 per μm at 5.24 eV, and at 5.70 eV all of them do, a spread of 0.46 eV. The first polarisation lies at 16° from c and the last at 15° from a, 88° apart.", "Up to 12 eV, the mean ε₂, smoothed by 0.1 eV, has 5 peaks, of which the lowest in energy and the most prominent are 3.1 at 5.8 eV, 2.9 at 8.8 eV, 3.4 at 9.5 eV and 2.4 at 11.2 eV.", "The onsets share the error of HSE06's gap. In our tests on crystals other than halides to which it gave 4 to 6 eV, HSE06 missed 14 measured band gaps by 0.4 eV on average, nearly always too narrow, and 28 edges of absorption by as much, either way."]}, "run_times": {"this_property": ["HSE06 single point with band energies (11 atoms, 3×3×3 k-mesh, bands at 6 k-points): 15 s on 16 vCPUs (Intel Xeon).", "r²SCAN single point with independent-particle optics (11 atoms, 84 k-points, 95 bands, k·p interpolation between the k-points): 56 s on 4 vCPUs (Intel Xeon).", "r²SCAN single point with independent-particle optics (11 atoms, 84 k-points, 1 k-point for the optics, 28 empty bands): 22 s on 4 vCPUs (Intel Xeon).", "Together these used 9.2 vCPU-minutes."]}}